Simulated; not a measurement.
{"series": "RhO(cod)* (cod is 1,5-cyclooctadiene, C8H12), on the clean faces of conductors", "what_changes": "the face", "about": "These values are gathered from the members' own records, and the series may have further members that aren't given here. A pair of members is compared in the methods that have both. The methods disagree on it if two put it in opposite orders, each by more than any stated margin, and it's otherwise too close to tell if one is within that margin. Signs are counted likewise. A percentage is null where the mean size is within the margin. Agreement between methods doesn't show that they're right.", "quantities": [{"quantity": "the energy of Rh(solid) + 8 CH4(g) + H2O(g) → RhO(cod)* + 11 H2(g), in eV", "methods_and_checks": ["Plane-wave PAW DFT. rev-vdW-DF2 made the structures and vibrations, from starts that learned potentials proposed, and r²SCAN+rVV10, optB88-vdW and RPBE are single points on those structures. optB88-vdW is close kin to rev-vdW-DF2, so their agreement shows little, and RPBE has no dispersion, so it binds large fragments too weakly. A star marks what is adsorbed. Each fragment is alone in its cell on a clean face, where a film that grows is crowded and rough. Energies are electronic, with no zero-point energy unless they say so. Against 9 binding energies of H, O and small molecules on Ru, Rh and Ir, derived from measurements, the mean absolute error was 0.33 eV (29% of the mean size) in rev-vdW-DF2, 0.49 (43%) in r²SCAN+rVV10, 0.33 (29%) in optB88-vdW and 0.29 (25%) in RPBE. In rev-vdW-DF2, all of them were too strong. RPBE's error is mostly that of NH₃ and two alkanes, which it binds too weakly or not at all. In rev-vdW-DF2, 7 differences between them of over 0.2 eV (0.61 on average) were 25% off, and 100% had the right sign. So rev-vdW-DF2 missed our pass mark (0.2 eV and 25%, with differences under 50% off and 85% right in sign). Trends between faces are barely tested. No measured case had a halogen, a precursor or a large ligand, or was on Mo or a compound. In all 26 whole reactions that were checked against tabulated enthalpies (of metal halides, carbonyls and RuO₄), all four methods put the way from the gaseous precursor to the film too far uphill, by a mean 1.6 to 1.9 eV a molecule (47% to 57% of the mean size). Their spread doesn't show this error, and how it's shared among the steps is unknown."], "members": [{"member": "Rh(100)", "rev-vdW-DF2": 6.57, "r²SCAN+rVV10": 7.19, "optB88-vdW": 6.44, "RPBE": 9.46}, {"member": "Rh(111)", "rev-vdW-DF2": 7.08, "r²SCAN+rVV10": 7.76, "optB88-vdW": 6.9, "RPBE": 9.85}, {"member": "Rh(211)", "rev-vdW-DF2": 6.17, "r²SCAN+rVV10": 6.78, "optB88-vdW": 6.04, "RPBE": 9.37}], "agreement": {"margin": 0.05, "all methods but RPBE": {"on_each_member's_sign": {"agree": 3, "disagree": 0}, "on_each_pair's_order": {"agree": 3, "disagree": 0}}, "all methods": {"on_each_member's_sign": {"agree": 3, "disagree": 0}, "on_each_pair's_order": {"agree": 3, "disagree": 0}}, "r²SCAN+rVV10 against rev-vdW-DF2": {"on_each_member's_sign": {"agree": 3, "disagree": 0}, "on_each_pair's_order": {"agree": 3, "disagree": 0}, "mean_difference": 0.637, "mean_absolute_difference_as_percent_of_the_mean_size": 9.6, "mean_absolute_difference_in_changes_between_members_as_percent_of_their_mean_size": 7.7}, "optB88-vdW against rev-vdW-DF2": {"on_each_member's_sign": {"agree": 3, "disagree": 0}, "on_each_pair's_order": {"agree": 3, "disagree": 0}, "mean_difference": -0.147, "mean_absolute_difference_as_percent_of_the_mean_size": 2.2, "mean_absolute_difference_in_changes_between_members_as_percent_of_their_mean_size": 5.5}, "RPBE against rev-vdW-DF2": {"on_each_member's_sign": {"agree": 3, "disagree": 0}, "on_each_pair's_order": {"agree": 3, "disagree": 0}, "mean_difference": 2.95, "mean_absolute_difference_as_percent_of_the_mean_size": 44.7, "mean_absolute_difference_in_changes_between_members_as_percent_of_their_mean_size": 47.3}}}]}